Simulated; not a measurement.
{"step": "RuH2(PF3)4* → RuH(PF3)4* + H*", "covered_by": "H*, 22 in the cell, or 13.6 a nm²", "face": "RuAl(100)", "about": "Part of a network of reactions for the thermal atomic layer deposition of RuAl on itself. The slab was cut from the crystal at rev-vdW-DF2's lattice (a = 2.993 Å), and is 8.8 Å thick, with its lowest 57% of atoms held and Al outermost. In rev-vdW-DF2 it had the lowest surface energy of 8 endings of 5 low-index faces that aren't polar, each in its smallest cell, at chemical potentials midway between those of the film's equilibria with its two neighbouring solids. In rev-vdW-DF2's tests of this slab with Cl, CO and an adatom, a finer k-mesh than the energies' moved an energy of adsorption by up to 0.02 eV (0.9%), a wider cell (where the site was the same) by 0.02 eV (0.9%), and more held layers by 0.02 eV (1.2%), where the percentages are of those energies' mean size.", "method": "Plane-wave PAW DFT in our DFT code. rev-vdW-DF2 made the structures and vibrations, from starts that learned potentials proposed, and r²SCAN+rVV10, optB88-vdW and RPBE are single points on those structures. optB88-vdW is close kin to rev-vdW-DF2, so their agreement shows little. RPBE has no dispersion, so it binds large fragments too weakly, to the slab and to each other. A star marks what is adsorbed. Energies are electronic, with no zero-point energy unless they say so. PET-MAD ran with D3 dispersion. The slab is Al72Ru54, with its lowest 72 atoms held, in a cell of 1.61 nm² by 30 Å, with a dipole correction. Its k-mesh is 2×2 shifted for structures and 3×3 for energies, which are extrapolated from a Gaussian smearing of 0.2 eV. Each energy had a search for lower electronic states. rev-vdW-DF2's also tested for a magnet, and the other methods have spin only where it found one. In a bond or a structure the slab's atoms are marked (s) and the layer's (l), and z is from the slab's highest atom under the layer alone. Atoms count as bonded within 1.22 times the sum of their covalent radii plus 0.1 Å, and hollows of different stacking aren't told apart. Wavenumbers are with the slab held still, so by the reduced mass the stretch of a bond to one of its atoms is too low, by up to about half where that atom is much the lighter. The layer is held still too, so the stretch of a heavy atom's bond to one of its light atoms can be several times too low. The layer's copies are spectators, and whatever the equation names is added to them. Every structure has that same count, which stay whole on the slab but are arranged anew, and its energy is taken against the layer alone, as its own search arranged it, which needn't be the lowest way. What is added can squeeze the spectators into the rest of a small cell, which can cost more than on a wide face at this coverage. Only a metal atom that is added, bare or in a complex, may bond to spectators, and not if one of its ligands is their like. Any other bond to one counts as another species, and so as another step. Whether such a layer would form, or last at a process's temperature, isn't tested here. Each reactant and product is at its lowest found, in a cell of its own with the whole layer. But RuH2(PF3)4* was sought by landing the free molecule, so a lower form may lie behind a barrier. A path may pass through such a form, and the values still count from the given one.", "the_layer_alone_in_rev-vdW-DF2": {"copies_by_their_bonds": {"H to 1 Ru": 13, "H to 1 Al": 9}}, "search": "The learned potential PET-MAD began 18 scans and 40 guesses with the bonds half made, tried tops in 112 further arrangements of the spectators, and refined the lowest. DFT tried 2 of its lowest paths, and a lower one may exist. Moves between sites, of the spectators too, are taken to be faster than the step.", "known_errors": ["Against 15 barriers of small molecules on Ru, Rh, Ir and NiAl, derived from measurements (three are those of functionals that match molecular beams, one of them RPBE), the mean absolute error was 0.41 eV (46% of the mean size) in rev-vdW-DF2, 0.50 (55%) in r²SCAN+rVV10, 0.35 (39%) in optB88-vdW and 0.16 (18%) in RPBE. On average rev-vdW-DF2 put the 7 from the gas 0.56 eV (77%) too low, the 5 splittings on the surface 0.29 eV (31%) too low and the 3 recombinations 0.28 eV (22%) too high. In rev-vdW-DF2, 29 differences between them of over 0.2 eV (0.87 on average) were 58% off, and 86% had the right sign. So rev-vdW-DF2 missed our pass mark (0.2 eV and 25%, with differences under 50% off and 85% right in sign). RPBE met it. Trends between faces are barely tested. No measured case had a halogen, a precursor or a large ligand, or was on Mo or a silicide.", "In all 26 whole reactions that were checked against tabulated enthalpies (of metal halides, carbonyls and RuO₄), all four methods put the way from the gaseous precursor to the film too far uphill, by a mean 1.6 to 1.9 eV a molecule (47% to 57% of the mean size). Their spread doesn't show this error, and how it's shared among the steps is unknown.", "That check is of clean faces. Among spectators only two values were checked, water's binding among O on Ru and CO's barrier to burning among O on Rh (with 0.44 of a layer, against the measured 0.5), and the mean absolute error was 0.18 eV (20% of the mean size) in rev-vdW-DF2, 0.33 (37%) in r²SCAN+rVV10, 0.18 (21%) in optB88-vdW and 0.27 (30%) in RPBE. These are too few for a pass.", "A lower arrangement may exist. A fragment that is no step's reactant has seldom had such a start.", "Of 161 random states and tops on covered faces, a search twice as long from another seed found one lower by over 0.1 eV for 29 (18%), by 1.12 eV at most, and only a higher one for 25. It found one for 1 of the 2 that had none.", "In 14 random cases with no spin in the narrower cells, VASP's r²SCAN+rVV10 gave the saddles' heights over their two ends within 0.008 eV of this program's on average (1.0% of their mean size), and 0.04 eV at worst."], "outcome": "On the lowest proposed path DFT couldn't converge this step's saddle, so the barrier is only an estimate, which may be too high or too low. The top is no stationary point: DFT relaxed it with its reacting coordinates held where PET-MAD's path was highest, and with springs on any other bond within the adsorbate that was about to part. ", "in_rev-vdW-DF2": {"apart": {"RuH2(PF3)4*": "F to 1 Al (×2)", "H*": "H to 1 Al"}, "at_the_top": {"bonds_to_the_slab_Å": {"F2–Al(s)": [1.79], "F9–Al(s)": [2.04], "F13–Al(s)": [1.85], "H19–Al(s)": [1.6]}, "own_bonds_Å": {"Ru1–P3": 2.2, "F2–P3": 2.1, "P3–F4": 1.58, "P3–F5": 1.57, "Ru1–P7": 2.23, "F6–P7": 1.57, "P7–F8": 1.56, "P7–F9": 1.69, "Ru1–P11": 2.23, "F10–P11": 1.57, "P11–F12": 1.56, "P11–F13": 1.9, "Ru1–P15": 2.19, "F14–P15": 1.58, "P15–F16": 1.58, "P15–F17": 1.57, "Ru1–H18": 1.64}, "bader_charge_e": -1.73, "bader_charges_e": {"Ru1": 0.05, "F2": -0.84, "P3": 1.91, "F4": -0.78, "F5": -0.78, "F6": -0.78, "P7": 2.25, "F8": -0.78, "F9": -0.87, "F10": -0.78, "P11": 2.07, "F12": -0.78, "F13": -0.83, "F14": -0.79, "P15": 2.44, "F16": -0.79, "F17": -0.79}, "work_function_eV": {"the_layer_alone": 5.13, "with_it": 5.0}, "wavenumbers_cm-1": "6 19 21 30 38 40 55 60 62 80 84 91 102 114 128 159 164 177 188 193 202 203 209 215 218 240 254 286 293 304 314 337 352 354 376 382 393 439 454 476 501 503 548 626 661 678 806 821 830 837 848 852 859 870 899 1754 1944", "to_the_nearest_spectators_Å": ["F9–H(l) 2.49", "F13–H(l) 2.57", "F13–H(l) 2.58"], "structure_Å": "Ru1 0.00 0.00 3.99; F2 2.59 -1.72 1.68; P3 1.79 -1.20 3.55; F4 1.85 -2.75 3.87; F5 3.22 -0.83 4.07; F6 -1.29 -3.06 3.79; P7 -1.49 -1.55 3.41; F8 -3.03 -1.45 3.66; F9 -1.61 -1.88 1.76; F10 -2.66 2.00 3.78; P11 -1.14 1.83 3.42; F12 -0.65 3.25 3.87; F13 -1.49 2.49 1.67; F14 0.24 -1.41 6.93; P15 -0.33 -0.16 6.15; F16 -1.81 -0.24 6.68; F17 0.20 0.96 7.11; H18 1.13 1.11 4.42; H19 0.49 0.39 1.47; Al(s) 2.61 -1.73 -0.11; Al(s) -1.47 -1.64 -0.26; Al(s) -1.52 2.45 -0.18; Al(s) 0.51 0.37 -0.14; H(l) -1.56 -3.84 0.21; H(l) 0.62 2.53 0.19; H(l) -1.56 4.62 0.23"}}, "notes": ["On the clean face's lowest proposed path DFT found no saddle, as it only falls towards the products, so there is no top to compare."], "doubts": ["The barrier to getting through the layer from the gas has no estimate here, and may be what limits this step.", "Some of these results are doubtful; see the notes after them."], "notes_on_the_results": {"doubts": ["In rev-vdW-DF2 1 of 6 starts of RuH2(PF3)4* didn't stay as they were. The lowest of those became RuH2(PF2)2(PF3)2* + 2 F*, 1.98 eV below the given state, which may be short-lived.", "On PET-MAD 11 of 56 starts of RuH2(PF3)4* broke up, so it may split where it reaches the slab, as most of those starts put it in a ready hole in the layer. Its state is only the lowest that stayed whole."]}, "run_times": ["a search for a fragment's layers with the learned potential PET-MAD (164 atoms): 2,407 s on 16 vCPUs (Intel Xeon).", "anneals by molecular dynamics, and relaxations with a learned potential, and not DFT (148 atoms): 83 s on one shared H100.", "relaxations with a learned potential, and not DFT (148 atoms): 1 s on one shared H100.", "rev-vdW-DF2 relaxation of a slab in our DFT code, 4 runs (148 atoms): 71 to 135 s each on 16 vCPUs (AMD EPYC, Intel Xeon).", "rev-vdW-DF2 single point on a slab in our DFT code, with a search for lower electronic states, 4 runs (148 to 167 atoms): 125 to 328 s each on 16 vCPUs (AMD EPYC, Intel Xeon).", "a search for a fragment's poses with the learned potential PET-MAD (145 atoms): 1,086 s on 16 vCPUs (AMD EPYC).", "a search for a step's saddles with the learned potential PET-MAD, 2 runs (145 to 167 atoms): 2,524 to 4,267 s each on 16 vCPUs (AMD EPYC, Intel Xeon).", "a search for a fragment's poses among spectators with the learned potential PET-MAD (167 atoms): 1,010 s on 16 vCPUs (Intel Xeon).", "rev-vdW-DF2 search for a saddle and its ends in our DFT code, with the learned potential PET-MAD choosing the steps (167 atoms): 3,551 s on 16 vCPUs (Intel Xeon).", "r²SCAN+rVV10 single point on a slab in our DFT code, with a search for lower electronic states, 2 runs (148 to 167 atoms): 292 to 841 s each on 16 vCPUs (AMD EPYC, Intel Xeon).", "optB88-vdW single point on a slab in our DFT code, with a search for lower electronic states, 2 runs (148 to 167 atoms): 82 to 136 s each on 16 vCPUs (AMD EPYC, Intel Xeon).", "RPBE single point on a slab in our DFT code, with a search for lower electronic states, 2 runs (148 to 167 atoms): 68 to 347 s each on 16 vCPUs (AMD EPYC, Intel Xeon).", "rev-vdW-DF2 force constants of an adsorbate by finite differences in our DFT code, 4 runs (167 atoms): 1,029 to 2,363 s each on 16 vCPUs (Intel Xeon)."]}